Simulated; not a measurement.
{"formula": "LiTlCaF6", "space_group": "P4_2nm", "property": "orbital make-up of the electronic states", "method": {"name": "r²SCAN, with Löwdin's projections of the states", "program": "our DFT code", "known_error": "In our tests on 61 crystals, our DFT code and VASP agreed within 0.05 eV on a centre and 1 point on a share nine times in ten, but another choice of orbitals often changes a share by 10 to 60% of itself, and typically moves a centre by 0.1 eV, or by 0.3 for an early metal's d and 0.7 for a metal's p."}, "notes": ["Our DFT code projects the states on free atoms' orbitals, made orthogonal by Löwdin's method, and our own script averages over energy, so counts and shares are approximate.", "A shell's centre is the mean energy of the middle 80% of its filled states, over all its element's atoms, and its marks are the means around their 10% and 90% points. Its count includes its share of the bonds, so a formally empty shell has one too.", "What a shell has below the lowest energy that is counted, as in the 2s bands of N, O and F, is left out, so its count can be short.", "Energies are from the valence-band top, and states are counted down to −12 eV, or −17 for Tl 6s. A shell may have gaps between its marks, so its centre is a mean and needn't be a level. Weight in a distant band can pull a mark far out, and the centre too.", "The shares of the highest filled and the lowest empty state are means over any states that are degenerate with them. Those within 0.3 eV can differ, since a flatter band nearby can outweigh that state.", "The rest of the states lies in shells that aren't named, such as most elements' outer s, or in no orbital, as between the atoms. Most metals' empty p shells aren't projected on, so their neighbours' counts and shares take in part of that weight.", "The empty d shell of Ca is projected on for the shares, and not for the counts.", "The d shell of Ca is wide enough to take in part of the neighbours' states, so its weight in the filled states can be too high.", "These states are calculated without spin–orbit coupling, which would split Tl 6p.", "The remaining notes are on the crystal's structure and ground state.", "The gap of a halide in r²SCAN is typically 25 to 35% too narrow, by our tests."], "values": {"filled_shells": {"Tl 6s": {"electrons_per_atom": 0.6, "centre_eV": -4.25, "lower_mark_eV": -4.3, "upper_mark_eV": -4.2}, "Tl 6p": {"electrons_per_atom": 0.5, "centre_eV": -2.14, "lower_mark_eV": -2.6, "upper_mark_eV": -1.3}, "F 2p": {"electrons_per_atom": 5.7, "centre_eV": -1.14, "lower_mark_eV": -2.7, "upper_mark_eV": -0.3}}, "shares_within_0.3_eV_of_the_valence_band_top_percent": {"F 2p": 91, "the rest": 8}, "shares_within_0.3_eV_of_the_conduction_band_bottom_percent": {"Tl 6s": 44, "F 2p": 27, "the rest": 29}, "shares_of_the_highest_filled_state_percent": {"F 2p": 90, "the rest": 9}, "shares_of_the_lowest_empty_state_percent": {"Tl 6s": 41, "F 2p": 24, "the rest": 34}}, "structure": {"cell": {"a": 5, "c": 10.115}, "sites": [["Li", "2a", 0, 0, 0], ["Tl", "2a", 0, 0, 0.3339], ["Ca", "2a", 0, 0, 0.667], ["F", "4c", 0.1853, 0.1853, 0.1619], ["F", "4c", 0.1937, 0.1937, 0.8427], ["F", "4c", 0.2055, 0.2055, 0.4946]], "relaxed_in": "r²SCAN", "starting_structure": "a calculated one from the Alexandria database"}, "ground_state": {"method": "r²SCAN", "program": "our DFT code", "energy_above_hull_meV_per_atom": 65, "magnetic_order": "none"}, "run_times": {"this_property": ["Our DFT code, r²SCAN single point with density of states, 2 runs (18 atoms, 75 k-points, 726-point k-mesh for the density of states): 27 to 36 s each on 16 vCPUs (Intel Xeon).", "Of these, the runs added for the analysis of the shells (methods run: r²SCAN) used 7.2 vCPU-minutes.", "Of these, the runs added for the analysis of the band edges (methods run: r²SCAN) used 9.6 vCPU-minutes.", "A calculation may also rest on runs that weren't added for it."]}}